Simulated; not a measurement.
{"formula": "Ba2LaMoO6", "space_group": "C2/m", "property": "band gap", "method": {"name": "HSE06, without phonons or spin–orbit coupling", "program": "dft", "known_error": "In our one test on a magnet of a 4d or 5d metal HSE06's gap was about 2 eV wider than the measured one, and in 44 magnetic insulators of 3d metals it missed by 0.7 eV on average."}, "notes": ["Whether the gap is direct is judged in the zone of the magnetic cell, which is twice as large as the crystal's primitive cell and folds its bands.", "An atomic sphere holds only a third to three quarters of a 4d or 5d ion's spin.", "The remaining notes are on the crystal's structure and ground state.", "The gap in r²SCAN+U may be too narrow, but a U on Mo or W can also open a gap in a crystal that is really a metal.", "r²SCAN+U can choose the wrong magnetic order, or give one to a crystal that really has none.", "A U can give moments to a compound with one d electron that really has none, as it does the metal SrVO₃, and VO₂, whose ions really pair.", "With a U, an order of the d orbitals can distort a crystal far more than it really does."], "caution": "Some of these results are doubtful; see the notes after them.", "structure": {"cell": {"a": 8.47, "b": 8.771, "c": 6.031, "beta": 134.56}, "sites": [["Ba", "4g", 0, 0.2525, 0], ["La", "2c", 0, 0, 0.5], ["Mo", "2d", 0, 0.5, 0.5], ["O", "4h", 0, 0.2688, 0.5], ["O", "4i", 0.2292, 0, 0.3986], ["O", "4i", 0.3213, 0, 0.0408]], "relaxed_in": "r²SCAN+U (U = 2.7 eV on Mo)", "starting_structure": "a guess, made by putting other elements into another crystal's structure, and relaxing or resizing it with learned potentials"}, "values": {"band_gap_eV": 1.39, "gap_type": "indirect", "least_direct_gap_eV": 1.43, "sizes_of_the_largest_moments_within_atomic_spheres_μB": {"Mo": 0.5}}, "ground_state": {"method": "r²SCAN+U", "program": "dft", "energy_above_hull_meV_per_atom": 18, "band_gap_eV": 1.1, "magnetic_order": "antiferromagnetic"}, "notes_on_the_results": {"notes": ["HSE06 can hold up moments and open a false gap in a compound of a 4d or 5d metal that is really a metal, as many ruthenates and molybdates are.", "The remaining notes are on the crystal's structure and ground state.", "The crystal's relaxation began in space group I4/m with 10 atoms in the primitive cell, and didn't keep that symmetry."]}, "run_times": {"this_property": ["HSE06 single point with band energies, 2 runs (20 atoms, 30 k-points, bands at 5 k-points, spin-polarised): 47 to 63 s each on 16 vCPUs (AMD EPYC).", "PBEsol+U single point, 2 runs (20 atoms, 8 k-points, spin-polarised): 8 to 10 s each on 4 vCPUs (AMD EPYC).", "PBEsol+U search for the lowest filling of the orbitals (20 atoms, 8 k-points, spin-polarised, light settings): 2.7 min on 4 vCPUs (AMD EPYC).", "Together these used 41 vCPU-minutes."]}}